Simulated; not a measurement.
{"formula": "Sr2AcReO6", "space_group": "P-1", "property": "relaxed structure and formation energy", "method": {"name": "r²SCAN", "program": "dft", "known_error": "On oxides and halides in our tests, it missed measured formation enthalpies by 0.07 eV per atom and volumes by 1% on average."}, "notes": ["The values with spin–orbit coupling rest on a further run, with no atom moved and the spins started along c. All the others leave it out.", "The hull is built from a list of measured and predicted phases of these elements, in the same method. Most of those were relaxed by a learned potential and then loosely by DFT, which in a few left the potential's cell as it was.", "In our tests the cohesive energies of 22 transition metals missed by 0.4 eV per atom on average, and a compound carries its elements' errors in proportion.", "A label such as O1 counts that element's sites, in the structure's order.", "The formation energy is relative to fcc Sr (ferromagnetic in r²SCAN, unlike the real metal; the moments lower that metal by about 8 meV per Sr atom), fcc Ac, hcp Re and O₂ molecules.", "Our list of phases has no other structure of this formula, so none was compared.", "Actinium has no stable isotope, so this crystal is radioactive.", "Its gap is called direct or indirect in the zone of the magnetic cell, which is twice as large as the crystal's primitive cell and folds its bands.", "The magnetic orders were compared without spin–orbit coupling, which is strong on Re, and can change which is lowest.", "r²SCAN can choose the wrong magnetic order, or give one to a crystal that really has none."], "caution": "Some of these results are doubtful; see the notes after them.", "values": {"formation_energy_eV_per_atom": -2.741, "energy_above_hull_meV_per_atom": 133, "cohesive_energy_eV_per_atom": 5.91, "band_gap_eV": 0.12, "gap_is_direct": false, "least_direct_gap_eV": 0.25, "density_g_per_cm3": 7.32, "volume_Å3_per_atom": 15.52, "magnetic_order": "antiferromagnetic", "kind_of_order_is_decided_in_this_method": true, "net_moment_μB_per_formula_unit": 0.0, "formation_energy_with_spin_orbit_eV_per_atom": -2.738, "band_gap_with_spin_orbit_eV": 0.12, "dimensions_of_bonding": 3, "is_polar": false, "nearest_neighbours_Å": {"Re–O": 1.95, "Ac–O": 2.44, "Sr–O": 2.5}, "neighbours": {"Sr": "8 O (6 at 2.50 to 2.83 and 2 at 3.21 to 3.28 Å) [1 more O at 3.51 Å]", "Ac": "6 O (2 at 2.44, 2 at 2.46 and 2 at 2.48 Å) [AcO₆ octahedron, angles 82 to 98°]", "Re": "6 O (2 at 1.95, 2 at 1.96 and 2 at 2.02 Å) [ReO₆ octahedron]", "O1": "1 Re at 1.95 Å, 1 Ac at 2.46 Å and 2 Sr at 2.52 and 2.64 Å", "O2": "1 Re at 2.02 Å, 1 Ac at 2.44 Å and 3 Sr (1 at 2.50, 1 at 2.66 and 1 at 3.28 Å)", "O3": "1 Re at 1.96 Å, 1 Ac at 2.48 Å and 3 Sr (1 at 2.55, 1 at 2.83 and 1 at 3.21 Å)"}, "shortest_distances_of_other_pairs_Å": {"Sr–Re": 3.31, "Sr–Ac": 3.65, "Sr–Sr": 3.93}, "lowest_mixture_of_other_formulas": [{"formula": "Sr11Re4O24", "space_group": "I4_1/a", "share_of_atoms": 0.45, "formation_energy_eV_per_atom": -2.702, "structure_is_from": "the Materials Project"}, {"formula": "Ac2ReO5", "space_group": "I4/m", "share_of_atoms": 0.4, "formation_energy_eV_per_atom": -3.057, "structure_is_by_analogy": true}, {"formula": "SrO", "space_group": "Fm-3m", "share_of_atoms": 0.146, "formation_energy_eV_per_atom": -2.976, "structure_is_from": "the Materials Project"}, {"formula": "Re", "share_of_atoms": 0.004}], "energy_above_that_mixture_meV_per_atom": 133}, "structure": {"cell": {"a": 5.859, "b": 5.903, "c": 6.001, "alpha": 62.04, "beta": 62.69, "gamma": 63.01}, "sites": [["Sr", "2i", 0.2696, 0.257, 0.274], ["Ac", "1a", 0, 0, 0], ["Re", "1h", 0.5, 0.5, 0.5], ["O", "2i", 0.1788, 0.3812, 0.6835], ["O", "2i", 0.2918, 0.8139, 0.6396], ["O", "2i", 0.3812, 0.7167, 0.1844]], "relaxed_in": "r²SCAN", "before_relaxation": {"source": "a guess, made by putting other elements into a structure that a learned potential had relaxed, and scaling its cell", "space_group": "C2/m", "cell": {"a": 10.358, "b": 6.01, "c": 6.044, "beta": 125.35}, "sites": [["Sr", "4i", 0.2484, 0, 0.7397], ["Ac", "2a", 0, 0, 0], ["Re", "2d", 0, 0.5, 0.5], ["O", "4i", 0.2629, 0, 0.1916], ["O", "8j", 0.0387, 0.26, 0.3008]]}}, "notes_on_the_results": {"notes": ["DFT reaches this structure both by itself and after a learned potential has taken the relaxation's first steps. No distortion of lower symmetry was looked for, except any that an order of spins or orbitals brings, so the crystal may be unstable against one.", "The crystal's relaxation began in space group C2/m with 10 atoms in the primitive cell, and didn't keep that symmetry.", "Through its 8 O, Sr shares a face with 1 Re, edges with 5 Sr, 4 Ac and 2 Re, and corners with 4 Sr and 1 Re. Through its 6 O, Ac shares edges with 8 Sr, and corners with 6 Re. Through its 6 O, Re shares faces with 2 Sr, edges with 4 Sr, and corners with 2 Sr and 6 Ac.", "Spin–orbit coupling changes the gap by at most a third, and on average narrows the direct gaps by under a third of the least one, so the bands are taken not to be inverted by it.", "Without a U, the gap in r²SCAN of a compound with moments on an open d shell can be several times too narrow."]}, "run_times": {"relaxation_and_ground_state": ["The learned potential PET-MAD, first guess at the structure, which DFT may not use (10 atoms): 11 s on 4 vCPUs (Intel Xeon).", "r²SCAN single point, 4 runs (10 atoms): from 16 s (180 k-points, light settings) to 45 s (180 k-points, spin-polarised, light settings) on 4 vCPUs (Intel Xeon), summing to 2.2 min.", "r²SCAN single point, 15 runs (spin-polarised): from 14 s (10 atoms, 196 k-points, light settings) to 4.7 min (20 atoms, 288 k-points) on 16 vCPUs (Intel Xeon), summing to 17 min.", "r²SCAN relaxation, 5 runs (spin-polarised): from 80 s (10 atoms, 105 k-points, 8 steps) to 26 min (20 atoms, 120 k-points, 26 steps) on 16 vCPUs (Intel Xeon), summing to 40 min.", "r²SCAN single point with band energies, 3 runs (20 atoms, spin-polarised): from 36 s (36 k-points, bands at 13 k-points) to 77 s (126 k-points, bands at 227 k-points) on 16 vCPUs (Intel Xeon), summing to 3.0 min.", "r²SCAN+SOC single point with band energies, 2 runs (20 atoms, 36 k-points): 3.7 min (bands at 13 k-points) and 35 min (with a search for the band edges over many further k-points) on 16 vCPUs (Intel Xeon).", "Together these used 26 vCPU-hours."]}}